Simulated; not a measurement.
{"formula": "CsScTeSe", "space_group": "R3m", "property": "band gap", "method": {"name": "HSE06, without phonons or spin–orbit coupling, but for the values that name the coupling", "program": "dft", "known_error": "In our tests on 150 semiconductors to which it gave 1 to 4 eV, HSE06 missed the measured gap by 0.3 eV on average, and was up to about 1 eV too narrow in ionic ones."}, "notes": ["The change that spin–orbit coupling makes to the gap is from HSE06 made self-consistent with it.", "In our tests on 16 gaps under 4 eV, HSE06 with the coupling was 0.2 eV narrower than measured on average, and it can be 1 eV narrower in an ionic crystal.", "Coordinates of k are in the reciprocal axes of the conventional cell."], "values": {"band_gap_eV": 1.62, "gap_type": "indirect", "valence_top_at": "Γ", "conduction_bottom_at": "zone-boundary point k = (0, 0.5, 1)", "least_direct_gap_eV": 2.11, "least_direct_gap_at": "Γ", "band_gap_with_spin_orbit_eV": 1.35, "least_direct_gap_with_spin_orbit_eV": 1.84}, "structure": {"cell": {"a": 4.148, "c": 25.701}, "sites": [["Cs", "3a", 0, 0, 0], ["Sc", "3a", 0, 0, 0.1778], ["Te", "3a", 0, 0, 0.7785], ["Se", "3a", 0, 0, 0.5653]], "relaxed_in": "r²SCAN+rVV10", "starting_structure": "a calculated one from the Alexandria database"}, "ground_state": {"method": "r²SCAN+rVV10", "program": "dft", "energy_above_hull_meV_per_atom": 20, "band_gap_eV": 1.15, "band_gap_with_spin_orbit_eV": 0.91, "magnetic_order": "none"}, "run_times": {"this_property": ["HSE06 single point with band energies (4 atoms, 196 k-points, bands at 2 k-points): 52 s on 16 vCPUs (Intel Xeon).", "HSE06 single point (4 atoms, 32 k-points): 6 s on 16 vCPUs (Intel Xeon).", "HSE06+SOC single point (4 atoms, 32 k-points): 37 s on 16 vCPUs (Intel Xeon).", "Together these used 25 vCPU-minutes."]}}